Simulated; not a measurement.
{"formula": "Ba5In2Sb6", "space_group": "Pbam", "property": "orbital make-up of the electronic states", "method": {"name": "r²SCAN+rVV10, with Löwdin's projections of the states", "program": "our DFT code", "known_error": "In our tests on 61 crystals, our DFT code and VASP agreed within 0.05 eV on a centre and 1 point on a share nine times in ten, but another choice of orbitals often changes a share by 10 to 60% of itself, and typically moves a centre by 0.1 eV, or by 0.3 for an early metal's d and 0.7 for a metal's p."}, "notes": ["Our DFT code projects the states on free atoms' orbitals, made orthogonal by Löwdin's method, and our own script averages over energy, so counts and shares are approximate.", "A shell's centre is the mean energy of the middle 80% of its filled states, over all its element's atoms, and its marks are the means around their 10% and 90% points. Its count includes its share of the bonds, so a formally empty shell has one too.", "Energies are from the valence-band top, and states are counted down to −17 eV. A shell may have gaps between its marks, so its centre is a mean and needn't be a level. Weight in a distant band can pull a mark far out, and the centre too.", "The shares of the highest filled and the lowest empty state are means over any states that are degenerate with them. Those within 0.3 eV can differ, since a flatter band nearby can outweigh that state.", "The rest of the states lies in shells that aren't named, such as most elements' outer s, or in no orbital, as between the atoms. Most metals' empty p shells aren't projected on, so their neighbours' counts and shares take in part of that weight.", "The empty d shell of Ba is projected on for the shares, and not for the counts.", "The d shell of Ba is wide enough to take in part of the neighbours' states, so its weight in the filled states can be too high.", "These states are calculated without spin–orbit coupling, which would split Ba 5p, In 5p and Sb 5p."], "caution": "The crystal's structure or ground state is in some doubt; see the notes after the results.", "values": {"filled_shells": {"Ba 5p": {"electrons_per_atom": 6.0, "centre_eV": -13.67, "lower_mark_eV": -13.9, "upper_mark_eV": -13.3}, "In 5s": {"electrons_per_atom": 1.2, "centre_eV": -5.92, "lower_mark_eV": -9.3, "upper_mark_eV": -4.2}, "In 5p": {"electrons_per_atom": 2.0, "centre_eV": null, "lower_mark_eV": null, "upper_mark_eV": -1.5}, "Sb 5s": {"electrons_per_atom": 1.7, "centre_eV": -8.74, "lower_mark_eV": -10.2, "upper_mark_eV": -6.3}, "Sb 5p": {"electrons_per_atom": 4.3, "centre_eV": -1.74, "lower_mark_eV": -4.2, "upper_mark_eV": -0.7}}, "shares_within_0.3_eV_of_the_valence_band_top_percent": {"Sb 5p": 80, "Ba 5d": 16, "the rest": 3}, "shares_within_0.3_eV_of_the_conduction_band_bottom_percent": {"Ba 5d": 35, "Sb 5p": 34, "In 5s": 11, "In 5p": 7, "Sb 5s": 7, "the rest": 6}, "shares_of_the_highest_filled_state_percent": {"Sb 5p": 88, "Ba 5d": 8, "the rest": 3}, "shares_of_the_lowest_empty_state_percent": {"Ba 5d": 37, "Sb 5p": 29, "In 5s": 12, "Sb 5s": 9, "In 5p": 7, "the rest": 6}}, "structure": {"cell": {"a": 13.413, "b": 15.351, "c": 4.8}, "sites": [["Ba", "2a", 0, 0, 0], ["Ba", "4g", 0.0872, 0.2517, 0], ["Ba", "4g", 0.1724, 0.5168, 0], ["In", "4h", 0.1733, 0.7108, 0.5], ["Sb", "4g", 0.1631, 0.8169, 0], ["Sb", "4h", 0.0141, 0.4075, 0.5], ["Sb", "4h", 0.1574, 0.0965, 0.5]], "relaxed_in": "r²SCAN+rVV10", "starting_structure": "a calculated one from the Materials Project"}, "ground_state": {"method": "r²SCAN+rVV10", "program": "our DFT code", "energy_above_hull_meV_per_atom": 0, "magnetic_order": "none"}, "notes_on_the_results": {"notes": ["Part of In 5p lies far down, among the s bands, which pull its lower mark down to −9.3 eV, and can pull its centre too, which comes out at −3.62 eV, so neither is given as a value.", "The highest energy at which Ba 5p holds most of the states is −13.37 eV, and the next band begins 3.10 eV above that.", "The remaining notes are on the crystal's structure and ground state.", "The ground state's band edges weren't searched for again with spin–orbit coupling, so its gap with that may be too wide.", "In r²SCAN+rVV10, a gap as narrow as this crystal's is often half the real one, or less."]}, "run_times": {"this_property": ["Our DFT code, r²SCAN+rVV10 single point with density of states, 2 runs (26 atoms, 54 k-points, 240-point k-mesh for the density of states): 2.7 min each on 16 vCPUs (AMD EPYC).", "Of these, the runs added for the analysis of the shells (methods run: r²SCAN+rVV10) used 43 vCPU-minutes.", "Of these, the runs added for the analysis of the band edges (methods run: r²SCAN+rVV10) used 44 vCPU-minutes.", "A calculation may also rest on runs that weren't added for it."]}}